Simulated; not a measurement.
{"formula": "Cs2CdSn3Se8", "space_group": "P2_12_12_1", "property": "relaxed structure and ground state", "method": {"name": "vdW-DF3-opt2", "program": "VASP 6.6.1", "in_general": "The crystal is relaxed with density functional theory in VASP, a plane-wave PAW code, using vdW-DF3-opt2, a nonlocal van der Waals functional, with spin. DFT starts from a learned potential's guess (PET-MAD or PET-OMat) where that lies near the starting structure, and from the starting structure too where the guess goes far. A few collinear magnetic orders are tried wherever a moment survives, and the relaxation keeps the starting symmetry unless such an order lowers it. All this is at 0 K, for perfectly ordered crystals, without zero-point energy, spin–orbit coupling or a Hubbard U. VASP gives the energies, forces and stresses, and our own optimiser moves the atoms and the cell, with the stress corrected for the finite cutoff."}, "structure": {"cell": {"a": 7.95, "b": 12.535, "c": 18.524}, "sites": [["Cs", "4a", 0.2412, 0.1825, 0.1572], ["Cs", "4a", 0.25, 0.8823, 0.0488], ["Cd", "4a", 0.0161, 0.997, 0.3452], ["Sn", "4a", 0.0058, 0.4801, 0.6533], ["Sn", "4a", 0.233, 0.4208, 0.9836], ["Sn", "4a", 0.2416, 0.4389, 0.3238], ["Se", "4a", 0.012, 0.1219, 0.9504], ["Se", "4a", 0.02, 0.1134, 0.738], ["Se", "4a", 0.0288, 0.8708, 0.229], ["Se", "4a", 0.0391, 0.8646, 0.458], ["Se", "4a", 0.2355, 0.635, 0.1606], ["Se", "4a", 0.235, 0.6248, 0.9574], ["Se", "4a", 0.2436, 0.8559, 0.8509], ["Se", "4a", 0.2461, 0.6432, 0.3507]], "relaxed_in": "vdW-DF3-opt2", "starting_structure": "a measured one from the Crystallography Open Database", "before_relaxation": {"space_group": "P2_12_12_1", "cell": {"a": 7.934, "b": 12.734, "c": 18.539}, "sites": [["Cs", "4a", 0.2448, 0.1832, 0.1571], ["Cs", "4a", 0.2498, 0.8736, 0.0512], ["Cd", "4a", 0.0209, 0.9972, 0.3468], ["Sn", "4a", 0.01, 0.4796, 0.6529], ["Sn", "4a", 0.2336, 0.427, 0.9847], ["Sn", "4a", 0.2373, 0.4468, 0.3217], ["Se", "4a", 0.0069, 0.115, 0.9499], ["Se", "4a", 0.0128, 0.1049, 0.7381], ["Se", "4a", 0.0255, 0.8781, 0.2302], ["Se", "4a", 0.0344, 0.8698, 0.4599], ["Se", "4a", 0.2333, 0.6292, 0.1587], ["Se", "4a", 0.2357, 0.6217, 0.9516], ["Se", "4a", 0.2375, 0.8613, 0.8516], ["Se", "4a", 0.241, 0.6423, 0.3559]]}}, "values": {"volume_Å3_per_atom": 32.97, "density_g_per_cm3": 4.92, "formation_energy_eV_per_atom": -0.642, "band_gap_eV": 0.9, "least_direct_gap_eV": 0.9, "magnetic_order": "none"}, "measured": ["Measured at an unlisted temperature: a = 7.934 Å, b = 12.734 Å and c = 18.539 Å (Morris et al., Chemistry of Materials, 2013; COD 4001813). The relaxed volume is 1.4% smaller. In the measured cell, the relaxed fractional coordinates put every atom within 0.13 Å of its measured place."], "notes_on_the_results": {"notes": ["Relaxed Cs₂CdSn₃Se₈: space group P2_12_12_1, 56 atoms in the primitive cell, 32.97 Å³ per atom, 4.92 g/cm³", "Neighbours: Cs1 has 11 Se at 3.62 to 4.46 Å, 1 Cs at 4.27 Å, 4 Sn at 4.39 to 4.68 Å and 2 Cd at 4.44 and 4.55 Å [1 more Se at 5.11 Å]. Cs2 has 9 Se at 3.65 to 4.10 Å. Cd has 4 Se (1 at 2.65, 1 at 2.66 and 2 at 2.67 Å) [CdSe₄ tetrahedron, angles 95 to 119°]. Sn1, Sn2 and Sn3 have 4 Se at 2.51 to 2.63 Å [SnSe₄ tetrahedron, angles 97 to 118°]. Se1 and Se6 have 2 Sn at 2.59 to 2.62 Å (83 to 99° apart) and 3 Cs at 3.65 to 4.31 Å. Se2 has 2 Sn at 2.58 and 2.63 Å (96° apart) and 3 Cs (1 at 3.90, 1 at 3.95 and 1 at 4.43 Å). Se3 has 1 Sn at 2.51 Å, 1 Cd at 2.67 Å (Sn–Se–Cd 95°) and 3 Cs (1 at 3.77, 1 at 3.82 and 1 at 4.46 Å). Se4 has 1 Sn at 2.52 Å, 1 Cd at 2.67 Å (Sn–Se–Cd 96°) and 3 Cs (1 at 3.84, 1 at 3.96 and 1 at 4.13 Å). Se5 has 1 Sn at 2.52 Å, 1 Cd at 2.65 Å (Sn–Se–Cd 104°) and 1 Cs at 3.73 Å. Se7 has 1 Sn at 2.52 Å, 1 Cd at 2.66 Å (Sn–Se–Cd 98°) and 2 Cs at 3.62 and 3.68 Å. Se8 has 2 Sn at 2.59 and 2.61 Å (83° apart) and 2 Cs at 3.91 and 4.11 Å. The shortest Sn–Sn distance is 3.45 Å and Cd–Sn 3.81 Å.", "Formation energy: −0.642 eV per atom, from bcc Cs (space group Im-3m), hcp Cd (space group P6_3/mmc), white Sn (space group I4_1/amd; vdW-DF3-opt2 puts this form 13 meV per atom lower than grey Sn) and trigonal Se (space group P3_121).", "Magnetism: no moments survive from a start with parallel spins.", "Band gap (vdW-DF3-opt2): 0.90 eV, direct, at Γ."]}, "run_times": {"this_calculation": ["The learned potential PET-MAD, first guess at the structure, which DFT may not use (56 atoms): 19 s on 4 vCPUs (AMD EPYC).", "VASP, vdW-DF3-opt2 single point, 3 runs (56 atoms): from 20 min (4 k-points, spin-polarised, light settings) to 53 min (16 k-points) on 32 vCPUs (AMD EPYC), summing to 93 min.", "The learned potential PET-OMat, finite-difference Hessian to precondition DFT's relaxation, 2 runs (56 atoms): 18 to 26 s each on 4 vCPUs (AMD EPYC).", "VASP, vdW-DF3-opt2 relaxation, 2 runs (56 atoms): 60 min (6 k-points, 3 steps) and 1.8 h (4 k-points, 7 steps) on 32 vCPUs (AMD EPYC).", "VASP, vdW-DF3-opt2 single point with band energies (56 atoms, 12 k-points, bands at 53 k-points): 2.4 h on 32 vCPUs (AMD EPYC).", "Together these used 215 vCPU-hours."]}}